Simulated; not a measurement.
{"formula": "K2PaF7", "space_group": "C2/c", "property": "infrared spectrum", "method": {"name": "r²SCAN, from the harmonic vibrations at Γ and the Born charges", "program": "dft", "known_error": "In our tests of r²SCAN on 200 measured infrared and Raman lines of 41 crystals, half of the frequencies were within 1.6% and nine in ten within 7%, soft ones worst, but no intensity was compared with a measurement."}, "notes": ["By symmetry, the optical modes are 14Ag + 16Bg, seen in Raman spectra alone; and 13Au + 14Bu, seen in infrared spectra alone.", "Only a few kinds of bond are examined in naming a mode's motion, so it may also stretch others.", "The lines are at their harmonic, transverse frequencies. Stability away from Γ wasn't calculated. Intensities are areas, averaged over directions and for a mole of the formula as it's written. A relative one has the largest as 100, and is null where symmetry forbids the line. Brackets give the direction of the field that is absorbed. Only the main shares of the kinetic energy are given.", "The values leave out spin–orbit coupling.", "The remaining notes are on the crystal's structure and ground state.", "Few compounds of Pa have been made, so a missing competing phase is likelier than usual.", "Where empty 5f levels set the gap, that in r²SCAN can be far narrower than a hybrid functional's, and we haven't tested it against measurement.", "With spin–orbit coupling a gap in r²SCAN is usually too narrow, so it needn't be nearer the real one than the gap without."], "values": {"infrared_active_lines": 27, "strongest_line_cm-1": 410, "its_intensity_km_per_mol": 581, "total_intensity_km_per_mol": 2642, "highest_polar_longitudinal_frequency_cm-1": 543, "lines": [{"frequency_cm-1": 61, "symmetry": "Bg", "relative_intensity": null, "raman_active": true, "kinetic_energy": "Pa 58%, F 29%"}, {"frequency_cm-1": 61, "symmetry": "Ag", "relative_intensity": null, "raman_active": true, "kinetic_energy": "Pa 51%, F 28%, K 21%"}, {"frequency_cm-1": 65, "symmetry": "Bu (⊥ b)", "relative_intensity": 11, "raman_active": false, "kinetic_energy": "F 58%, K 39%"}, {"frequency_cm-1": 71, "symmetry": "Bg", "relative_intensity": null, "raman_active": true, "kinetic_energy": "F 74%, K 24%"}, {"frequency_cm-1": 86, "symmetry": "Bu (⊥ b)", "relative_intensity": 0, "raman_active": false, "kinetic_energy": "K 64%, Pa 23%"}, {"frequency_cm-1": 88, "symmetry": "Ag", "relative_intensity": null, "raman_active": true, "kinetic_energy": "K 82%"}, {"frequency_cm-1": 90, "symmetry": "Au (∥ b)", "relative_intensity": 0, "raman_active": false, "kinetic_energy": "K 81%, F 19%"}, {"frequency_cm-1": 98, "symmetry": "Bg", "relative_intensity": null, "raman_active": true, "kinetic_energy": "F 81%"}, {"frequency_cm-1": 105, "symmetry": "Bg", "relative_intensity": null, "raman_active": true, "kinetic_energy": "K 71%, Pa 16%"}, {"frequency_cm-1": 106, "symmetry": "Bu (⊥ b)", "relative_intensity": 53, "raman_active": false, "kinetic_energy": "F 85%"}, {"frequency_cm-1": 110, "symmetry": "Au (∥ b)", "relative_intensity": 5, "raman_active": false, "kinetic_energy": "F 59%, K 39%"}, {"frequency_cm-1": 111, "symmetry": "Ag", "relative_intensity": null, "raman_active": true, "kinetic_energy": "K 88%"}, {"frequency_cm-1": 122, "symmetry": "Au (∥ b)", "relative_intensity": 9, "raman_active": false, "kinetic_energy": "K 64%, F 32%"}, {"frequency_cm-1": 128, "symmetry": "Bg", "relative_intensity": null, "raman_active": true, "kinetic_energy": "K 53%, F 37%"}, {"frequency_cm-1": 129, "symmetry": "Bu (⊥ b)", "relative_intensity": 16, "raman_active": false, "kinetic_energy": "F 78%, K 20%"}, {"frequency_cm-1": 137, "symmetry": "Ag", "relative_intensity": null, "raman_active": true, "kinetic_energy": "K 78%, F 22%"}, {"frequency_cm-1": 140, "symmetry": "Bu (⊥ b)", "relative_intensity": 8, "raman_active": false, "kinetic_energy": "K 74%, F 20%"}, {"frequency_cm-1": 150, "symmetry": "Bg", "relative_intensity": null, "raman_active": true, "kinetic_energy": "F 51%, K 36%"}, {"frequency_cm-1": 156, "symmetry": "Ag", "relative_intensity": null, "raman_active": true, "kinetic_energy": "F 64%, Pa 18%, K 17%"}, {"frequency_cm-1": 156, "symmetry": "Au (∥ b)", "relative_intensity": 6, "raman_active": false, "kinetic_energy": "K 89%"}, {"frequency_cm-1": 157, "symmetry": "Bu (⊥ b)", "relative_intensity": 10, "raman_active": false, "kinetic_energy": "F 52%, K 41%"}, {"frequency_cm-1": 160, "symmetry": "Bg", "relative_intensity": null, "raman_active": true, "kinetic_energy": "K 66%, Pa 19%"}, {"frequency_cm-1": 167, "symmetry": "Bg", "relative_intensity": null, "raman_active": true, "kinetic_energy": "F 79%"}, {"frequency_cm-1": 179, "symmetry": "Au (∥ b)", "relative_intensity": 3, "raman_active": false, "kinetic_energy": "F 97%"}, {"frequency_cm-1": 180, "symmetry": "Ag", "relative_intensity": null, "raman_active": true, "kinetic_energy": "F 99%"}, {"frequency_cm-1": 188, "symmetry": "Bu (⊥ b)", "relative_intensity": 22, "raman_active": false, "kinetic_energy": "F 83%, K 17%"}, {"frequency_cm-1": 199, "symmetry": "Au (∥ b)", "relative_intensity": 3, "raman_active": false, "kinetic_energy": "F 89%"}, {"frequency_cm-1": 202, "symmetry": "Ag", "relative_intensity": null, "raman_active": true, "kinetic_energy": "F 90%"}, {"frequency_cm-1": 207, "symmetry": "Bg", "relative_intensity": null, "raman_active": true, "kinetic_energy": "F 67%, Pa 23%"}, {"frequency_cm-1": 208, "symmetry": "Ag", "relative_intensity": null, "raman_active": true, "kinetic_energy": "F 92%"}, {"frequency_cm-1": 209, "symmetry": "Bu (⊥ b)", "relative_intensity": 14, "raman_active": false, "kinetic_energy": "F 92%"}, {"frequency_cm-1": 237, "symmetry": "Au (∥ b)", "relative_intensity": 4, "raman_active": false, "kinetic_energy": "F 95%"}, {"frequency_cm-1": 249, "symmetry": "Bu (⊥ b)", "relative_intensity": 6, "raman_active": false, "kinetic_energy": "F 84%"}, {"frequency_cm-1": 253, "symmetry": "Bg", "relative_intensity": null, "raman_active": true, "kinetic_energy": "F 85%"}, {"frequency_cm-1": 256, "symmetry": "Au (∥ b)", "relative_intensity": 9, "raman_active": false, "kinetic_energy": "F 94%"}, {"frequency_cm-1": 266, "symmetry": "Bg", "relative_intensity": null, "raman_active": true, "kinetic_energy": "F 98%"}, {"frequency_cm-1": 274, "symmetry": "Ag", "relative_intensity": null, "raman_active": true, "kinetic_energy": "F 100%"}, {"frequency_cm-1": 292, "symmetry": "Bu (⊥ b)", "relative_intensity": 5, "raman_active": false, "kinetic_energy": "F 97%"}, {"frequency_cm-1": 295, "symmetry": "Au (∥ b)", "relative_intensity": 0, "raman_active": false, "kinetic_energy": "F 98%"}, {"frequency_cm-1": 300, "symmetry": "Bu (⊥ b)", "relative_intensity": 6, "raman_active": false, "kinetic_energy": "F 99%"}, {"frequency_cm-1": 307, "symmetry": "Bg", "relative_intensity": null, "raman_active": true, "kinetic_energy": "F 99%"}, {"frequency_cm-1": 329, "symmetry": "Ag", "relative_intensity": null, "raman_active": true, "kinetic_energy": "F 99%", "motion": "stretches Pa–F"}, {"frequency_cm-1": 343, "symmetry": "Bg", "relative_intensity": null, "raman_active": true, "kinetic_energy": "F 99%", "motion": "stretches Pa–F"}, {"frequency_cm-1": 350, "symmetry": "Bu (⊥ b)", "relative_intensity": 54, "raman_active": false, "kinetic_energy": "F 98%", "motion": "stretches Pa–F"}, {"frequency_cm-1": 354, "symmetry": "Au (∥ b)", "relative_intensity": 4, "raman_active": false, "kinetic_energy": "F 98%", "motion": "stretches Pa–F"}, {"frequency_cm-1": 368, "symmetry": "Ag", "relative_intensity": null, "raman_active": true, "kinetic_energy": "F 100%", "motion": "stretches Pa–F"}, {"frequency_cm-1": 372, "symmetry": "Au (∥ b)", "relative_intensity": 30, "raman_active": false, "kinetic_energy": "F 95%", "motion": "stretches Pa–F"}, {"frequency_cm-1": 373, "symmetry": "Bg", "relative_intensity": null, "raman_active": true, "kinetic_energy": "F 94%", "motion": "stretches Pa–F"}, {"frequency_cm-1": 383, "symmetry": "Bu (⊥ b)", "relative_intensity": 8, "raman_active": false, "kinetic_energy": "F 98%", "motion": "stretches Pa–F"}, {"frequency_cm-1": 385, "symmetry": "Ag", "relative_intensity": null, "raman_active": true, "kinetic_energy": "F 92%", "motion": "stretches Pa–F"}, {"frequency_cm-1": 395, "symmetry": "Bg", "relative_intensity": null, "raman_active": true, "kinetic_energy": "F 94%", "motion": "stretches Pa–F"}, {"frequency_cm-1": 398, "symmetry": "Au (∥ b)", "relative_intensity": 66, "raman_active": false, "kinetic_energy": "F 89%", "motion": "stretches Pa–F"}, {"frequency_cm-1": 401, "symmetry": "Ag", "relative_intensity": null, "raman_active": true, "kinetic_energy": "F 95%", "motion": "stretches Pa–F"}, {"frequency_cm-1": 410, "symmetry": "Bu (⊥ b)", "relative_intensity": 100, "raman_active": false, "kinetic_energy": "F 84%, Pa 16%", "motion": "stretches Pa–F"}, {"frequency_cm-1": 445, "symmetry": "Bg", "relative_intensity": null, "raman_active": true, "kinetic_energy": "F 86%", "motion": "stretches Pa–F"}, {"frequency_cm-1": 529, "symmetry": "Ag", "relative_intensity": null, "raman_active": true, "kinetic_energy": "F 100%", "motion": "stretches Pa–F"}, {"frequency_cm-1": 543, "symmetry": "Au (∥ b)", "relative_intensity": 0, "raman_active": false, "kinetic_energy": "F 100%", "motion": "stretches Pa–F"}]}, "structure": {"cell": {"a": 13.697, "b": 6.71, "c": 8.14, "beta": 125.32}, "sites": [["K", "8f", 0.1758, 0.008, 0.2479], ["Pa", "4e", 0, 0.5243, 0.25], ["F", "4e", 0, 0.8516, 0.25], ["F", "8f", 0.0766, 0.3647, 0.068], ["F", "8f", 0.1142, 0.2768, 0.4342], ["F", "8f", 0.1783, 0.3828, 0.8539]], "relaxed_in": "r²SCAN", "starting_structure": "a measured one from the Crystallography Open Database"}, "ground_state": {"method": "r²SCAN", "program": "dft", "energy_above_hull_meV_per_atom": 0, "magnetic_order": "none"}, "notes_on_the_results": {"notes": ["The Born charges, as means over directions and each element's atoms, are 1.25 for K, 5.81 for Pa and −1.19 for F. A line's dipole needn't follow from the mean Born charges, since their principal values run from −2.24 to −0.56 for F."]}, "run_times": {"this_property": ["r²SCAN DFPT Γ-point phonons, permittivity and Born charges with their ground state (20 atoms, 36 k-points): 10 min on 16 vCPUs (AMD EPYC)."]}}